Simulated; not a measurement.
{"formula": "CoTi3V2(PO4)6", "space_group": "P1", "property": "refractive index and optical absorption", "method": {"name": "r²SCAN+U by independent particles, moved to HSE06's gap, without excitons, local fields, phonons or spin–orbit coupling", "program": "dft", "known_error": "We have no test on magnets, and in our tests on 54 other crystals with direct gaps over 1.2 eV, it missed the refractive index measured below the gap by 3% on average."}, "notes": ["In a magnet one shift for all transitions is crude, and those within an ion's own shell, which colour many such crystals, are missing.", "HSE06 can hold up moments and open a false gap in a compound that is really a metal, as many with one d electron or a mixed valence are.", "The onsets share the error of HSE06's gap. In our tests on 44 magnetic insulators of 3d metals, HSE06 missed the measured gap, mostly an edge of absorption, by 0.7 eV on average, and was usually too wide.", "The remaining notes are on the crystal's structure and ground state.", "In our tests on oxides, the gap in r²SCAN with a U missed measured ones by 0.5 eV on average, and was about as often too wide as too narrow.", "r²SCAN+U can choose the wrong magnetic order, or give one to a crystal that really has none.", "With a U, an order of the d orbitals can distort a crystal far more than it really does."], "caution": "The crystal's structure or ground state is in some doubt; see the notes after the results.", "structure": {"cell": {"a": 8.476, "b": 8.483, "c": 8.483, "alpha": 60.76, "beta": 60.73, "gamma": 60.8}, "sites": [["Co", "1a", 0, 0, 0], ["Ti", "1a", 0.2113, 0.2146, 0.2153], ["Ti", "1a", 0.5024, 0.505, 0.5065], ["Ti", "1a", 0.7144, 0.718, 0.7179], ["V", "1a", 0.3586, 0.3612, 0.3624], ["V", "1a", 0.8568, 0.8608, 0.8609], ["P", "1a", 0.104, 0.4027, 0.8154], ["P", "1a", 0.3149, 0.9046, 0.6076], ["P", "1a", 0.3989, 0.8136, 0.109], ["P", "1a", 0.6047, 0.3181, 0.9053], ["P", "1a", 0.8108, 0.1081, 0.4026], ["P", "1a", 0.9022, 0.6072, 0.3187], ["O", "1a", 0.0444, 0.2509, 0.8428], ["O", "1a", 0.0996, 0.447, 0.3031], ["O", "1a", 0.1233, 0.9039, 0.7635], ["O", "1a", 0.1689, 0.3562, 0.9796], ["O", "1a", 0.2471, 0.839, 0.0504], ["O", "1a", 0.2663, 0.433, 0.6186], ["O", "1a", 0.2992, 0.1021, 0.4477], ["O", "1a", 0.3514, 0.9787, 0.1731], ["O", "1a", 0.3776, 0.7508, 0.5237], ["O", "1a", 0.4303, 0.617, 0.2708], ["O", "1a", 0.4448, 0.3014, 0.1031], ["O", "1a", 0.476, 0.8618, 0.673], ["O", "1a", 0.5202, 0.3807, 0.7519], ["O", "1a", 0.5963, 0.8061, 0.9472], ["O", "1a", 0.6138, 0.2696, 0.4346], ["O", "1a", 0.6691, 0.4801, 0.8621], ["O", "1a", 0.748, 0.5235, 0.3814], ["O", "1a", 0.7615, 0.1276, 0.9033], ["O", "1a", 0.8023, 0.9467, 0.6005], ["O", "1a", 0.8379, 0.0502, 0.25], ["O", "1a", 0.8589, 0.6727, 0.4799], ["O", "1a", 0.902, 0.763, 0.1272], ["O", "1a", 0.9431, 0.6005, 0.8065], ["O", "1a", 0.9752, 0.1728, 0.3565]], "relaxed_in": "r²SCAN+U (U = 2.3 eV on Co, 1.4 eV on Ti and 1 eV on V)", "starting_structure": "a calculated one from the Materials Project"}, "values": {"refractive_index_at_long_wavelengths": 1.91, "electronic_permittivity": 3.63, "refractive_index_at_589_nm": 1.75, "refractive_index_at_589_nm_by_polarisation": {"at 35° from a": 1.39, "at 55° from a": 1.91, "at 59° from c": 1.91}, "birefringence_at_long_wavelengths": 0.163, "birefringence_at_589_nm": 0.521, "abbe_number": null, "onset_of_direct_absorption_at_1_per_μm_eV": 1.87, "onset_above_band_gap_eV": 0.15, "onset_of_direct_absorption_at_10_per_μm_eV": 1.92, "direct_absorption_at_589_nm_per_μm": 4.4, "efficiency_of_an_ideal_solar_cell_0.5_μm_thick_by_direct_absorption_percent": 22.8}, "ground_state": {"method": "r²SCAN+U", "program": "dft", "energy_above_hull_meV_per_atom": 27, "magnetic_order": "ferromagnetic", "kind_of_order_is_decided_in_this_method": false}, "notes_on_the_results": {"notes": ["Every transition is moved up by 0.84 eV, which makes the least direct gap 1.73 eV, as in HSE06. That is also its band gap, to within 0.02 eV.", "The transition across r²SCAN+U's least direct gap, at Γ, is forbidden or nearly so: its Kane energy 2|p|²/m is under 0.01 eV. No transition at that point up to 3.0 eV higher has a mean Kane energy of 1 eV.", "Some polarisation reaches 1 per μm at 1.78 eV, and at 1.90 eV all of them do, a spread of 0.12 eV. The first polarisation lies at 34° from a and the last at 60° from b, 89° apart. In between, the strongest absorption falls back to 0.32 per μm, at 1.84 eV.", "Up to 9 eV, the mean ε₂, smoothed by 0.1 eV, has peaks of 1.8 at 2.0 eV, 0.92 at 2.4 eV, 2.7 at 5.3 eV and 1.8 at 6.9 eV.", "Light of 589 nm lies above the direct gap, so the index there is the real part of a complex one, which we haven't tested and which can change fast with the wavelength. The mean index doesn't rise from 656 nm to 486, where it is 2.52 and 1.82, so it has no Abbe number.", "Sunlight (AM1.5G) offers 22.0 mA/cm² above the band gap of 1.72 eV, of which a film 500 nm thick on a mirror, with no reflection at its front, absorbs 17.5. With only the radiative loss of a perfect absorber with that gap, a film's efficiency would be 22.8%.", "The remaining notes are on the crystal's structure and ground state.", "The crystal's structure is within 0.1 Å of space group R3.", "The crystal's relaxation began in space group R3 with 36 atoms in the primitive cell, and didn't keep that symmetry.", "The lowest calculated mixture of competing phases rests on the fitted energy of Co, with which that metal's compounds are usually off by 0.1 eV for each of its atoms, and seldom by over 0.3. Alloys and other metal-rich compounds of Co are left out in r²SCAN+U, and one of them might lower the mixture.", "The magnetic order is undecided, since the lowest states are too close to rank with confidence."]}, "run_times": {"this_property": ["HSE06 single point with band energies (36 atoms, 3×3×3 k-mesh, bands at 7 k-points, spin-polarised): 2.8 min on 32 vCPUs (AMD EPYC).", "r²SCAN+U single point with independent-particle optics (36 atoms, 120 k-points, 60-point k-mesh for the optics, 260 bands, k·p interpolation between the k-points, spin-polarised): 4.3 min on 16 vCPUs (AMD EPYC).", "r²SCAN+U single point with independent-particle optics (36 atoms, 120 k-points, 1 k-point for the optics, 75 empty bands, spin-polarised): 7.3 min on 16 vCPUs (AMD EPYC).", "Together these used 4.6 vCPU-hours."]}}